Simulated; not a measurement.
{"formula": "GeSe0.5S1.5", "space_group": "Fdd2", "property": "random alloy", "of": {"alloy": "Ge(Se1-xSx)2", "x": 0.75}, "method": {"name": "r²SCAN+rVV10 on a special quasirandom cell of 72 atoms, at 0 K and without the entropy of mixing; the gap is HSE06's without spin–orbit coupling, self-consistent on one k-point, plus what a dense mesh adds in the end members, and with degenerate band edges averaged", "program": "The DFT code, and icet 4.0 for the arrangement", "known_error": "In our tests on 150 semiconductors to which it gave 1 to 4 eV, HSE06 missed the measured gap by 0.3 eV on average, and was up to about 1 eV too narrow in ionic ones."}, "notes": ["The distances are means over each shared site's 2 nearest atoms.", "Se is spread evenly over 3 kinds of site, though real atoms may prefer one.", "Coordinates of k are in the reciprocal axes of the conventional cell."], "caution": "Some of these results are doubtful; see the notes after them.", "values": {"band_gap_eV": 3.03, "band_gap_with_spin_orbit_eV": 3.03, "gap_type": null, "bowing_at_this_x_eV": null, "end_members_gaps_in_this_structure_eV": {"GeSe2": 2.48, "GeS2": 3.55}, "mixing_energy_meV_per_atom": 2.8, "interaction_parameter_eV_per_shared_site": 0.022, "formation_energy_eV_per_atom": -0.364, "density_g_per_cm3": 3.37, "volume_Å3_per_atom": 26.29, "volume_above_vegards_law_percent": 0.0, "mean_nearest_neighbour_distances_Å": {"Ge–Se": 2.36, "Ge–S": 2.23}}, "structure": {"cell": {"a": 11.921, "b": 22.823, "c": 6.956}, "sites": [["Ge", "8a", 0, 0, 0], ["Ge", "16b", 0.1256, 0.1376, -0.0159], [{"Se": 0.25, "S": 0.75}, "16b", 0.0498, 0.0742, 0.199], [{"Se": 0.25, "S": 0.75}, "16b", 0.0595, 0.1285, 0.681], [{"Se": 0.25, "S": 0.75}, "16b", 0.0899, 0.229, 0.0888]], "relaxed_in": "r²SCAN+rVV10", "starting_structure": "one between the relaxed GeSe2 and GeS2, both begun in the structure of GeSe2, which is a calculated one from the Materials Project"}, "ground_state": {"method": "r²SCAN+rVV10", "program": "dft", "energy_above_hull_meV_per_atom": 10}, "notes_on_the_results": {"notes": ["The valence top has only 36% of its weight near k = (1, 0.87, 0.2), unlike an end member's, so the gap counts as neither direct nor indirect. It may be narrower in a larger cell.", "The bowing has no value, since a band edge is unlike the end members'. Taken as they stand, the gaps would give 1.34 eV.", "Among measured and predicted phases the hull is of GeS2 (I-42d) and GeSe2 (I-42d), and lies 7 meV per atom below the end members in this structure, from which the mixing energy is taken.", "The structure is the supercell's average, in GeSe2's symmetry, and the atoms lie up to 0.20 Å from its sites. A learned potential took the relaxation's first steps, and DFT finished it.", "The formation energy is relative to diamond Ge, orthorhombic S₈ and trigonal Se.", "Another structure of this formula, one from OQMD in space group Cm, whose strongest bonds, judged by their lengths, form chains, lies 32 meV per atom above the crystal."]}, "run_times": {"this_property": ["r²SCAN+rVV10 single point, 3 runs (18 atoms): from 27 s (15 k-points, spin-polarised) to 43 s (81 k-points) on 4 vCPUs, summing to 99 s.", "r²SCAN+rVV10 relaxation, 3 runs (18 atoms, 15 k-points): from 26 s to 51 s (both of those: 6 steps) on 4 vCPUs, summing to 1.8 min.", "r²SCAN+rVV10 single point with band energies, 4 runs (18 atoms, 21 k-points): from 32 s (bands at 28 k-points) to 70 s (bands at 24 k-points) on 4 vCPUs, summing to 3.5 min.", "The learned potential PET-MAD, first guess at the structure, which DFT may not use (18 atoms): 15 s on 4 vCPUs (Intel Xeon).", "r²SCAN+rVV10 single point, 4 runs (18 atoms): from 15 s (24 k-points, spin-polarised) to 39 s (32 k-points) on 4 vCPUs (AMD EPYC), summing to 95 s.", "r²SCAN+rVV10 single point (18 atoms, 96 k-points): 11 s on 16 vCPUs (Intel Xeon).", "r²SCAN+rVV10 relaxation, 2 runs (6 steps): 12 s (18 atoms, 20 k-points) and 89 s (72 atoms, 2×2×2 k-mesh) on 16 vCPUs (Intel Xeon).", "r²SCAN+rVV10 relaxation (18 atoms, 15 k-points, 5 steps): 35 s on 4 vCPUs (Intel Xeon).", "r²SCAN+rVV10 single point with band energies, 4 runs: from 8 s (18 atoms, 20 k-points, bands at 20 k-points) to 47 s (72 atoms, 1 k-point, bands at 8 k-points) on 16 vCPUs (Intel Xeon), summing to 1.9 min.", "r²SCAN+rVV10 single point with band energies, 2 runs (18 atoms, 4 k-points, bands at 5 k-points): 22 to 23 s each on 4 vCPUs (Intel Xeon).", "The learned potential PET-MAD, relaxations of the shaken end members, with the choice of their supercell (72 atoms): 50 s on 4 vCPUs (Intel Xeon).", "HSE06 single point with band energies, 4 runs (18 atoms, bands at 5 k-points): from 26 s (20 k-points) to 1.9 min (4 k-points) on 16 vCPUs (Intel Xeon), summing to 4.0 min.", "icet and the learned potential PET-MAD, search for a special quasirandom structure, and its relaxation to start DFT from (72 atoms): 51 s on 4 vCPUs (Intel Xeon).", "r²SCAN+rVV10+SOC single point with band energies, 2 runs (18 atoms, 4 k-points, bands at 5 k-points): 17 to 20 s each on 16 vCPUs (Intel Xeon).", "HSE06 single point with unfolded bands (72 atoms, 1 k-point, bands at 5 k-points): 40 min on 16 vCPUs (Intel Xeon).", "Together these used 14 vCPU-hours.", "Its runs, timed or not, include those on its pure end members."]}}